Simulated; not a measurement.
{"formula": "Ag2W2O7", "space_group": "P-1", "property": "point defect", "of": {"defect": "N on O's site", "site": ["O", "2i", 0.1075, 0.1426, 1.0018]}, "method": {"name": "r²SCAN supercell at one k-point, searched from several starting structures in PBEsol, corrected for its size, and set against HSE06's band edges", "program": "VASP 6.6.1, with our DFT code for the band edges and the permittivity, and pydefect 0.10.1 for the correction", "known_error": "Twenty-four acceptors' levels were 0.26 eV from measured ones on average, and mostly too deep; formation energies were 0.5 eV off for Schottky and Frenkel pairs, nearly all in halides, and a like calculation of neutral oxygen vacancies was 0.8 eV off."}, "notes": ["The remaining notes are on the crystal's structure and ground state.", "r²SCAN puts Cu's and Ag's filled d levels too high, so such a compound's gap is typically 0.8 to 1.5 eV too narrow, and can close."], "caution": "Some of these results are doubtful; see the notes after them.", "values": {"host_band_gap_eV": 2.86, "stable_charges": [0, -1], "transition_levels": [{"charges": "0/-1", "above_valence_band_eV": 0.97, "below_conduction_band_eV": 1.88}], "formation_energy_with_fermi_level_at_valence_band_top_eV": {"+1": 5.62, "0": 4.69, "-1": 5.66}, "formation_energy_with_fermi_level_in_mid_gap_eV": 4.23, "growth_for_these_energies": {"chemical_potentials_from_elements_at_0_K_eV": {"N": -1.03, "O": -0.7}, "in_equilibrium_with": ["elemental Ag", "N₂ gas at 1000 K and 1 bar", "solid WO₃ from the Materials Project"]}, "unpaired_electrons": {"0": 1, "-1": 0}, "capture_of_a_carrier": {"charge_before": 0, "captures": "electron", "zero_phonon_line_eV": 1.88, "relaxation_energy_eV": 0.31, "mean_phonon_energy_meV": 58, "huang_rhys_factor": 5.4, "classical_barrier_to_nonradiative_capture_eV": 1.96, "emission_peak_if_radiative_eV": 1.57, "emission_width_at_300_K_eV": 0.35}}, "structure": {"cell": {"a": 6.014, "b": 7.084, "c": 7.605, "alpha": 72.55, "beta": 85.53, "gamma": 76.52}, "sites": [["Ag", "2i", 0.2212, 0.2132, 0.2452], ["Ag", "2i", 0.2237, 0.835, 0.539], ["W", "2i", 0.2321, 0.2465, 0.7239], ["W", "2i", 0.2254, 0.7906, 0.046], ["O", "2i", 0.0733, 0.7865, 0.2954], ["O", "2i", 0.1075, 0.1426, 1.0018], ["O", "2i", 0.1654, 0.5052, 0.6983], ["O", "2i", 0.2771, 0.5361, 0.0686], ["O", "2i", 0.2987, 0.9016, 0.8046], ["O", "2i", 0.3424, 0.2271, 0.5051], ["O", "2i", 0.482, 0.816, 0.1536]], "relaxed_in": "r²SCAN", "starting_structure": "a measured one from the Crystallography Open Database"}, "ground_state": {"method": "r²SCAN", "program": "our DFT code", "energy_above_hull_meV_per_atom": 0, "magnetic_order": "none"}, "notes_on_the_results": {"notes": ["Charges from +1 to −1 were calculated, in a supercell of 88 atoms whose images lie 10.1 Å apart. There, at one mean-value k-point, away from Γ, VASP relaxed ten defect structures with PBEsol, and then, with r²SCAN, the best at each charge that the defect held. A relaxation stops, often at its first step in the second functional, once it is predicted to gain under 4 meV more in the first or 8 meV in the second, and that gain is counted. One that runs out of steps may have up to 50 meV left. The size correction (after Kumagai and Oba) uses a static permittivity of 10 to 21 by axis. Of three sites it is on the one that is lowest at a charge of −1, by 0.09 and 0.30 eV in PBEsol. Its other charges were started only there, and on another site its levels may differ. Of the seven sites that O has, only three were calculated.", "Aligned by the mean electrostatic potential, HSE06's valence-band top lies 0.75 eV below r²SCAN's, and its conduction-band bottom 0.37 eV above r²SCAN's, whose gap is 1.74 eV with the supercell's settings. These values leave out spin–orbit coupling, which narrows the ground state's gap by 0.03 eV. Unless it is said below, a deep level stays put while those edges move, so its depth changes by that edge's shift.", "At a charge of −1, it has 3 W at 1.93 to 2.28 Å and 1 Ag at 2.15 Å, where O had 3 W at 1.98 to 2.35 Å and 1 Ag at 2.25 Å. At a charge of 0, with one unpaired electron and 39% of the atoms' spin on one Ag and one N, it has 3 W at 1.96 to 2.31 Å and 1 Ag at 2.13 Å, where O had 3 W at 1.98 to 2.35 Å and 1 Ag at 2.25 Å.", "By these energies the crystal can't form from O₂ at 1000 K and 1 bar (−1.10 eV for O), so the growth that needs the least of that gas is taken, whether or not it is the best.", "At a charge of 0 the defect can capture an electron from the conduction-band bottom, which frees 1.88 eV. The atoms then move, by 2.1 amu^½ Å in mass-weighted distance, and give 0.31 eV to phonons, so the emission peaks at 1.57 eV. Of that relaxation, 0.19 eV is the correction for the cell's size, mostly for the ions' polarisation beyond it. The motion and its forces are only those within the cell. By the forces that set off that motion, the phonons' mean energy is 58 meV, and so the Huang–Rhys factor is 5.4. That makes the band 0.32 eV wide at half its height in the cold, and 0.35 eV at 300 K. The two states' parabolas cross 2.0 eV up, which is the classical barrier to capture without light. Any error in HSE06's gap passes into these energies. Stiff modes rule the phonons' mean energy, so the Huang–Rhys factor is a lower bound. In our tests in GaN, this method's emission peaks were 0.15 to 0.9 eV too low.", "At a charge of +1, where it isn't stable, the last carriers may be the band's own, which only so small a cell holds near the defect. Only the nearest neighbours are listed, so longer bonds may be left out. In such a compound of W, HSE06's gap may be too wide as well as too narrow, and the levels' depths err with it. The edges' error also passes into the formation energies of charged states, and of those with a shallow or localised carrier.", "The remaining notes are on the crystal's structure and ground state.", "The crystal's relaxation moved far from the starting structure."]}, "run_times": {"this_property": ["Our DFT code, r²SCAN single point (22 atoms, 36 k-points): 13 s on 4 vCPUs (Intel Xeon 6975P-C).", "Our DFT code, HSE06 single point with band energies (22 atoms, 36 k-points, bands at 1 k-point): 2.8 min on 16 vCPUs (AMD EPYC).", "Our DFT code, r²SCAN single point with band energies (22 atoms, 72 k-points, bands at 4 k-points): 19 s on 4 vCPUs (AMD EPYC 9R45).", "Our DFT code, r²SCAN DFPT Γ-point phonons, permittivity and Born charges with their ground state (22 atoms, 60 k-points, further k-points of its own for the field's response): 10 s on one H100 GPU.", "pydefect, finite-size charge corrections, 18 runs: 2 to 8 s each on 4 vCPUs, summing to 67 s.", "Its runs, timed or not, include those on the perfect crystal, and any on an element, but not those behind its hull of competing phases."]}}